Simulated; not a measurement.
{"formula": "Sc2Cu3Ag", "space_group": "P4mm", "property": "plasma frequency and Fermi velocity", "method": {"name": "r²SCAN", "program": "The DFT code and BoltzTraP2 26.3.1", "known_error": "In our tests on 28 metals, its plasma frequencies missed the measured ones by 13% in the median and were mostly too high, most of all in the magnets Fe and FeSn, at 1.7 and 2.6 times the measured."}, "notes": ["BoltzTraP2 interpolated the bands from 216 irreducible k-points. The sums over the Fermi surface are at 300 K, without spin–orbit coupling. The plasma frequency is Drude's, unscreened. All electrons are taken to have one mean free path λ, which isn't calculated. Correlations that make electrons heavier are left out."], "values": {"plasma_frequency_eV": 4.17, "rms_fermi_velocity_1e5_m_per_s": 5.41, "resistivity_times_mean_free_path_1e-16_ohm_m2": 16.0, "lowest_plasma_frequency_eV": 3.49, "highest_plasma_frequency_eV": 4.47, "resistivity_times_mean_free_path_along_best_axis_1e-16_ohm_m2": 14.1, "resistivity_times_mean_free_path_along_worst_axis_1e-16_ohm_m2": 21.8}, "structure": {"cell": {"a": 3.338, "c": 8.503}, "sites": [["Sc", "1a", 0, 0, 0], ["Sc", "1b", 0.5, 0.5, 0.4789], ["Cu", "1a", 0, 0, 0.3148], ["Cu", "1a", 0, 0, 0.6448], ["Cu", "1b", 0.5, 0.5, 0.1646], ["Ag", "1b", 0.5, 0.5, 0.8115]], "relaxed_in": "r²SCAN", "starting_structure": "a calculated one from the Open Quantum Materials Database"}, "ground_state": {"method": "r²SCAN", "program": "dft", "energy_above_hull_meV_per_atom": 19, "magnetic_order": "none"}, "notes_on_the_results": {"notes": ["The plasma frequency is 4.47 eV in the ab plane and 3.49 along c, with a root mean square of 4.17. On their own k-mesh, these sums have 0.36 states per eV and atom at the Fermi level.", "The resistivity times λ is 14.1 × 10⁻¹⁶ Ω m² in the ab plane and 21.8 along c, with a harmonic mean of 16.0."]}, "run_times": {"this_property": ["r²SCAN single point with band energies, 3 runs (6 atoms, 432 k-points): from 16 s (bands at 90 k-points) to 28 s (bands at 320 k-points) on 4 vCPUs (AMD EPYC), summing to 69 s.", "BoltzTraP2, band interpolation and Boltzmann transport, 2 runs (6 atoms, 3 bands): 5 s (90 irreducible k-points) and 7 s (216 irreducible k-points) on 4 vCPUs (AMD EPYC).", "Together these used 5.4 vCPU-minutes."]}}